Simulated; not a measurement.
{"material": "amorphous SiO₂/largely crystalline HfO₂ with an oxide layer of 75% Dy and 25% Ba", "family": "dipole layers between amorphous silica and largely crystalline hafnia", "design": {"dopant": "Dy", "codopant": "Ba", "share": 25}, "added_cations_1e14_per_cm2": {"Ba": 1.81, "Dy": 5.44}, "method": "Learned potentials made this structure. NEP89 quenched the two films, and PET-MAD relaxed them, and then, with every mass set to 25 u, melted the middle of the stack at 5000 K, held it at 3200 K for 4.5 ps, cooled it to 1400 K in 9 ps and then to 100 K, and relaxed it. r²SCAN in our DFT code at 500 eV (PAW, Γ point, dipole correction) then relaxed it for up to 12 steps, towards 0.12 eV/Å. Atoms tagged 0 stayed where the potentials put them, and those tagged 2 moved as one body. The undoped stacks' and crystalline oxides' values were calculated beforehand in our DFT code, with the same PAW files. A threshold shift is the vacuum step of a blank, which is the same stack with a layer of HfO₂, less this stack's. The learned potential is poor for open 4f shells, so it melted Y in place of Dy, and only the DFT relaxation tells the two apart. There Dy is trivalent, with its 4f electrons held in the core, so their levels are left out of the gap.", "check_against_measurements": "This method missed its check: for six elements, differences between mean shifts were 0.32 V off, where 0.25 was allowed and predicting no change gives 0.44. That supports a large change's direction, and not its size. The other quantities are unchecked. No measured shift was compared for Ba. Measured with Dy alone, in other stacks: about −0.25 V from a 1 nm cap, of which an unknown share reached the interface (Van Elshocht et al., Journal of Vacuum Science and Technology B 27, 209, 2009).", "limits": "There is no silicon channel, gate metal or fixed charge, and the layer was put at the interface by hand. The potentials have no explicit long-range electrostatics. PET-MAD's energies favour large dipoles more than r²SCAN's do, so it probably exaggerates differences between layers. The slab's free faces can set its gap. The melt's height is fixed by an assumed volume for each oxide, which the added thickness mostly repeats.", "note": "This is one small glass. Its step scatters from glass to glass by 0.6 to 1.2 V, depending on the layer, so only the mean of many is a prediction. A state's shares are as our DFT code divides it among the atoms, and another division would give other shares.", "caution": "Some of these results are doubtful; see the notes after them.", "zero_of_the_shifts": "The blank only adds HfO₂ to HfO₂, which should shift nothing, yet its vacuum step lies 0.26 ± 0.05 V from that of the stack with no layer, for an unknown cause. So the zero of these shifts is unsure by about that much, and those from the blank were mostly more negative than the measured ones.", "threshold_shift_of_all_cells_V": {"mean": -0.667, "standard_error": 0.075, "cells": 128, "mean_from_the_stack_with_no_layer": -0.402}, "r2SCAN": {"vacuum_step_hafnia_less_silica_eV": -0.5, "slab_gap_eV": 4.354, "highest_filled_state_shares": {"Si": 0.0, "O": 0.95, "Hf": 0.04, "Ba": 0.0, "Dy": 0.0}, "lowest_empty_state_shares": {"Si": 0.08, "O": 0.62, "Hf": 0.07, "Ba": 0.02, "Dy": 0.19}, "threshold_shift_V": -1.193, "largest_force_left_eV_per_angstrom": 0.21, "dopants": {"Ba": {"effective_coordination_number": 5.82, "oxygen_bond_angstrom": 2.755, "share_of_its_oxygens_on_Si": 0.69, "share_of_its_oxygens_on_Hf": 0.38}, "Dy": {"effective_coordination_number": 5.56, "oxygen_bond_angstrom": 2.27, "share_of_its_oxygens_on_Si": 0.57, "share_of_its_oxygens_on_Hf": 0.54}}, "Si_O_Si_bridges": 40, "oxygens_on_one_Si": 16, "O_O_bonds": 0}, "structure_from_the_learned_potentials": {"cell_angstrom": [10.5, 10.5, 29.0], "elements": "Si O O O O O Si O O O O O Si Si O Si O O O Si O O O Si O Si Si Si O O Si Si O Si Si Si O O O Si Si O Si O O Si O O O O O Si O Si O O O O Si O Si O Si O O O O O O O O O O O O O O O Hf Hf O O O O O Hf Hf Hf Hf O O O O O O O Hf O Hf Hf O Hf O Hf Hf O O O O O Hf O O O O O O Hf O O O Hf O O Hf Hf O Hf O O Hf O Hf Hf O Hf O O O O O O Hf Hf O O Ba Dy Dy O O Dy O O O O O Dy Dy Ba O O Dy", "tags": "1101111100111111100001001000011101100010000010000010101010100010111001111112221212212121112122112122222122211121121221121211111222122122111222111111111111111111111", "positions_angstrom": [[10.336, 2.181, 11.598], [0.749, 5.957, 12.665], [5.498, 1.942, 7.662], [6.298, 7.237, 11.114], [5.696, 9.915, 17.948], [3.278, 0.959, 12.283], [2.53, 6.671, 9.364], [0.553, 9.036, 16.045], [8.62, 5.064, 6.563], [3.021, 6.167, 7.869], [1.729, 1.011, 14.557], [5.948, 9.412, 14.74], [5.178, 8.235, 10.439], [7.301, 10.003, 15.41], [2.862, 4.352, 12.85], [3.908, 4.935, 13.979], [3.79, 7.52, 10.001], [2.45, 4.68, 5.66], [6.457, 4.384, 7.891], [3.416, 8.642, 6.124], [3.221, 0.674, 7.302], [8.045, 6.048, 9.195], [1.993, 8.897, 6.919], [6.089, 3.212, 6.84], [6.974, 4.651, 11.118], [8.752, 9.887, 7.185], [2.376, 6.126, 6.354], [6.188, 8.374, 7.674], [5.011, 3.895, 5.837], [4.018, 1.369, 9.77], [1.651, 4.837, 11.877], [4.525, 0.796, 11.262], [9.232, 0.253, 5.885], [7.505, 6.092, 10.758], [9.62, 6.076, 13.094], [0.744, 7.982, 7.446], [3.233, 3.182, 7.655], [9.786, 8.64, 7.357], [1.187, 7.559, 8.993], [7.53, 5.58, 7.678], [8.826, 3.444, 6.464], [0.48, 1.343, 7.502], [0.002, 1.269, 5.943], [3.533, 9.895, 5.093], [2.165, 5.513, 10.463], [3.462, 3.5, 6.056], [7.404, 2.807, 5.992], [4.726, 8.61, 7.057], [8.807, 0.345, 8.504], [3.287, 2.171, 5.149], [3.582, 6.515, 14.093], [3.953, 1.818, 8.204], [0.601, 0.911, 12.256], [2.821, 0.724, 5.696], [0.68, 3.566, 11.669], [9.991, 2.781, 5.536], [5.859, 1.524, 11.817], [9.069, 2.975, 8.006], [1.943, 0.407, 13.07], [6.768, 6.92, 7.256], [9.789, 1.638, 8.563], [0.836, 6.633, 6.516], [4.35, 3.422, 16.68], [7.237, 9.408, 7.011], [4.925, 9.647, 11.229], [10.337, 1.816, 10.019], [8.831, 2.164, 12.153], [3.229, 7.18, 5.442], [1.272, 0.677, 5.182], [5.418, 4.493, 13.714], [8.202, 5.692, 16.55], [6.1, 8.764, 9.209], [0.863, 5.452, 19.627], [8.92, 5.433, 20.24], [8.92, 2.013, 20.297], [10.021, 5.419, 23.858], [1.964, 5.424, 23.897], [7.532, 3.676, 22.089], [2.241, 1.954, 18.433], [0.816, 0.169, 23.478], [8.459, 0.3, 18.356], [10.058, 3.668, 21.9], [1.965, 8.918, 23.897], [8.906, 9.026, 20.275], [4.766, 5.43, 23.839], [10.034, 0.328, 19.738], [3.396, 8.923, 22.362], [10.15, 3.65, 19.736], [1.938, 5.511, 17.879], [3.637, 8.792, 20.163], [4.767, 1.93, 23.84], [3.603, 6.686, 18.044], [10.058, 7.17, 21.901], [4.807, 7.175, 21.88], [0.846, 9.197, 19.633], [6.019, 1.943, 19.228], [8.649, 5.426, 22.385], [5.936, 3.472, 16.951], [8.649, 1.926, 22.385], [0.816, 7.171, 23.479], [7.534, 7.178, 22.089], [6.057, 0.178, 23.472], [4.766, 8.928, 23.836], [1.823, 9.18, 17.687], [0.818, 3.67, 23.479], [2.278, 0.17, 22.079], [4.806, 3.674, 21.884], [6.343, 7.172, 18.337], [6.713, 0.898, 16.094], [3.697, 5.371, 20.316], [6.059, 3.677, 23.472], [9.029, 2.183, 16.197], [6.163, 9.003, 20.212], [7.206, 5.428, 23.902], [3.564, 1.912, 20.143], [2.281, 3.674, 22.082], [10.021, 8.927, 23.857], [7.422, 8.962, 18.691], [0.923, 3.543, 17.866], [1.968, 1.92, 23.897], [3.699, 4.473, 15.61], [6.059, 7.178, 23.469], [6.162, 5.08, 19.667], [0.835, 5.716, 16.138], [4.736, 7.07, 19.697], [7.738, 5.602, 18.567], [0.79, 0.562, 17.722], [3.398, 1.923, 22.365], [7.209, 1.93, 23.907], [7.53, 0.18, 22.09], [4.884, 3.606, 19.824], [7.206, 8.929, 23.903], [3.397, 5.425, 22.364], [4.8, 10.481, 19.698], [2.278, 7.173, 22.078], [8.648, 8.929, 22.383], [0.974, 7.348, 18.022], [0.894, 1.952, 19.925], [3.644, 1.988, 16.515], [4.805, 0.176, 21.884], [10.026, 1.92, 23.853], [10.057, 0.167, 21.898], [10.406, 7.368, 19.832], [7.463, 2.001, 17.66], [8.743, 6.542, 11.767], [9.806, 7.297, 14.143], [5.466, 7.004, 15.874], [4.489, 0.003, 16.179], [1.781, 7.717, 14.442], [3.573, 3.821, 18.144], [7.83, 8.869, 16.494], [6.999, 3.365, 12.694], [8.549, 10.324, 14.432], [3.144, 8.779, 16.143], [9.037, 4.717, 13.777], [8.617, 3.714, 18.273], [3.244, 0.116, 18.256], [10.375, 0.58, 15.573], [9.67, 4.198, 15.989], [7.819, 10.149, 11.978], [8.893, 7.354, 18.486], [1.966, 9.301, 13.113], [9.594, 7.439, 16.333]]}, "structure_after_r2SCAN": {"cell_angstrom": [10.5, 10.5, 29.0], "elements": "Si O O O O O Si O O O O O Si Si O Si O O O Si O O O Si O Si Si Si O O Si Si O Si Si Si O O O Si Si O Si O O Si O O O O O Si O Si O O O O Si O Si O Si O O O O O O O O O O O O O O O Hf Hf O O O O O Hf Hf Hf Hf O O O O O O O Hf O Hf Hf O Hf O Hf Hf O O O O O Hf O O O O O O Hf O O O Hf O O Hf Hf O Hf O O Hf O Hf Hf O Hf O O O O O O Hf Hf O O Ba Dy Dy O O Dy O O O O O Dy Dy Ba O O Dy", "tags": "1101111100111111100001001000011101100010000010000010101010100010111001111112221212212121112122112122222122211121121221121211111222122122111222111111111111111111111", "positions_angstrom": [[10.186, 2.355, 11.516], [0.583, 6.123, 12.414], [5.498, 1.942, 7.662], [6.12, 7.182, 11.041], [5.307, 10.252, 17.434], [3.192, 1.029, 12.187], [2.503, 6.722, 9.323], [0.19, 9.388, 15.603], [8.62, 5.064, 6.563], [3.021, 6.167, 7.869], [1.93, 0.888, 14.536], [5.592, 9.786, 14.278], [5.098, 8.278, 10.404], [6.936, 10.367, 14.972], [2.565, 4.356, 12.727], [3.682, 5.152, 13.637], [3.704, 7.636, 9.93], [2.45, 4.68, 5.66], [6.457, 4.384, 7.891], [3.416, 8.642, 6.124], [3.221, 0.674, 7.302], [8.023, 6.047, 9.164], [1.993, 8.897, 6.919], [6.089, 3.212, 6.84], [6.888, 4.649, 11.043], [8.752, 9.887, 7.185], [2.376, 6.126, 6.354], [6.188, 8.374, 7.674], [5.011, 3.895, 5.837], [3.984, 1.385, 9.749], [1.464, 4.946, 11.704], [4.477, 0.833, 11.233], [9.232, 0.253, 5.885], [7.366, 6.099, 10.675], [9.469, 6.254, 12.846], [0.744, 7.982, 7.446], [3.233, 3.182, 7.655], [9.786, 8.64, 7.357], [1.147, 7.582, 8.984], [7.53, 5.58, 7.678], [8.826, 3.444, 6.464], [0.48, 1.343, 7.502], [0.002, 1.269, 5.943], [3.533, 9.895, 5.093], [2.155, 5.533, 10.353], [3.462, 3.5, 6.056], [7.404, 2.807, 5.992], [4.726, 8.61, 7.057], [8.807, 0.345, 8.504], [3.287, 2.171, 5.149], [3.344, 6.728, 13.522], [3.953, 1.818, 8.204], [0.485, 1.404, 12.586], [2.821, 0.724, 5.696], [0.407, 3.786, 11.348], [9.991, 2.781, 5.536], [5.796, 1.577, 11.764], [9.069, 2.975, 8.006], [1.863, 0.512, 12.971], [6.768, 6.92, 7.256], [9.789, 1.638, 8.563], [0.836, 6.633, 6.516], [4.083, 3.836, 16.328], [7.237, 9.408, 7.011], [4.868, 9.694, 11.18], [10.36, 1.656, 10.044], [8.657, 2.281, 11.932], [3.229, 7.18, 5.442], [1.272, 0.677, 5.182], [5.168, 4.618, 13.406], [7.904, 6.014, 16.087], [6.092, 8.787, 9.207], [0.445, 5.805, 19.172], [8.492, 5.743, 19.746], [8.505, 2.362, 19.775], [9.596, 5.766, 23.354], [1.539, 5.772, 23.393], [7.107, 4.024, 21.585], [1.872, 2.302, 17.96], [0.391, 0.516, 22.974], [8.086, 0.622, 17.857], [9.633, 4.015, 21.396], [1.54, 9.265, 23.393], [8.505, 9.378, 19.777], [4.34, 5.778, 23.335], [9.645, 0.68, 19.243], [2.971, 9.27, 21.858], [9.777, 4.002, 19.282], [1.625, 5.868, 17.485], [3.221, 9.133, 19.631], [4.342, 2.277, 23.336], [3.286, 7.009, 17.554], [9.633, 7.518, 21.397], [4.382, 7.522, 21.376], [0.444, 9.57, 19.133], [5.646, 2.259, 18.749], [8.224, 5.773, 21.881], [5.659, 3.961, 16.659], [8.223, 2.274, 21.881], [0.391, 7.518, 22.975], [7.109, 7.525, 21.585], [5.632, 0.526, 22.968], [4.341, 9.275, 23.332], [1.46, 9.536, 17.213], [0.392, 4.017, 22.976], [1.853, 0.518, 21.575], [4.381, 4.021, 21.38], [5.976, 7.504, 17.852], [6.373, 1.293, 15.613], [3.267, 5.724, 19.812], [5.633, 4.024, 22.968], [8.747, 2.48, 15.704], [5.755, 9.343, 19.719], [6.781, 5.775, 23.398], [3.176, 2.256, 19.646], [1.855, 4.021, 21.578], [9.596, 9.274, 23.353], [7.02, 9.295, 18.205], [0.583, 3.911, 17.394], [1.543, 2.267, 23.393], [3.45, 4.909, 15.282], [5.633, 7.525, 22.965], [5.762, 5.462, 19.238], [0.604, 6.089, 15.7], [4.367, 7.409, 19.214], [7.328, 5.914, 18.072], [0.417, 0.942, 17.22], [2.972, 2.27, 21.861], [6.784, 2.277, 23.403], [7.105, 0.527, 21.586], [4.533, 3.945, 19.35], [6.781, 9.277, 23.399], [2.971, 5.773, 21.861], [4.41, 10.819, 19.175], [1.852, 7.52, 21.574], [8.223, 9.276, 21.879], [0.627, 7.699, 17.586], [0.508, 2.301, 19.441], [3.457, 2.394, 16.105], [4.38, 0.524, 21.38], [9.601, 2.267, 23.349], [9.631, 0.514, 21.394], [10.011, 7.73, 19.354], [7.137, 2.325, 17.222], [8.59, 6.709, 11.555], [9.606, 7.548, 13.787], [5.135, 7.403, 15.409], [4.032, 0.352, 15.613], [1.523, 7.886, 14.124], [3.209, 4.189, 17.728], [7.445, 9.198, 16.032], [6.858, 3.417, 12.677], [8.234, 10.624, 14.027], [2.803, 8.975, 15.717], [8.885, 4.894, 13.506], [8.297, 4.039, 17.777], [2.863, 0.478, 17.725], [10.124, 0.915, 15.025], [9.437, 4.504, 15.706], [7.781, 10.252, 11.581], [8.5, 7.668, 18.028], [1.552, 9.471, 12.691], [9.238, 7.802, 15.92]]}, "notes_on_the_results": {"known_limit": "Where our DFT code holds a lanthanide's 4f shell in the core, it uses pslibrary's PAW files with an added f projector. That projector was set by agreement with VASP, so a repeat in VASP isn't wholly independent. "}, "run_times": ["melt and quench of 2 cells with the learned potential PET-MAD, 64 runs (163 atoms): 2,041 to 4,757 s each on 4 vCPUs (AMD EPYC, Intel Xeon).", "r²SCAN relaxation in our DFT code, 128 runs (163 atoms): 119 to 1,450 s each on 16 vCPUs (AMD EPYC, Intel Xeon).", "HSE06 single point in our DFT code, 4 runs (163 atoms): 458 to 1,595 s each on 16 vCPUs (AMD EPYC, Intel Xeon)."]}